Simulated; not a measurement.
{"formula": "LiTaO3", "space_group": "P-1", "property": "relaxed structure and formation energy", "method": {"name": "r²SCAN", "program": "dft", "known_error": "On oxides and halides in our tests, it missed measured formation enthalpies by 0.07 eV per atom and volumes by 1% on average. Its competing phases and elements may have used any of our builds. Put on one zero, their energies agreed within 0.13 meV per atom in nine of ten, but about one magnetic run in fifty ended in another state."}, "notes": ["A learned potential took the relaxation's first steps, and DFT finished it. No distortion of lower symmetry was looked for, except any that an order of spins or orbitals brings, so the crystal may be unstable against one.", "The values with spin–orbit coupling rest on a further run, with no atom moved. All the others leave it out.", "The hull is built from a list of measured and predicted phases of these elements, in the same method. Most of those were relaxed by a learned potential and then loosely by DFT, which in a few left the potential's cell as it was.", "In our tests the cohesive energies of 22 transition metals missed by 0.4 eV per atom on average, and a compound carries its elements' errors in proportion.", "A label such as O1 counts that element's sites, in the structure's order.", "The formation energy is relative to bcc Li, bcc Ta and O₂ molecules.", "In a wide-gap oxide of Ti, V, Nb, Ta, Mo or W, the gap in r²SCAN is typically 0 to 15% below the measured edge of absorption, by our tests."], "values": {"formation_energy_eV_per_atom": -2.883, "energy_above_hull_meV_per_atom": 63, "cohesive_energy_eV_per_atom": 6.49, "band_gap_eV": 4.79, "gap_is_direct": false, "least_direct_gap_eV": 4.85, "density_g_per_cm3": 6.39, "volume_Å3_per_atom": 12.25, "magnetic_order": "none", "formation_energy_with_spin_orbit_eV_per_atom": -2.881, "band_gap_with_spin_orbit_eV": 4.77, "least_direct_gap_with_spin_orbit_eV": 4.83, "dimensions_of_bonding": 3, "is_polar": false, "nearest_neighbours_Å": {"Ta–O": 1.92, "Li–O": 2.05}, "neighbours": {"Li": "5 O (2 at 2.05, 2 at 2.08 and 1 at 2.11 Å)", "Ta": "6 O at 1.92 to 2.06 Å [TaO₆ octahedron, angles 78 to 103°]", "O1": "2 Ta at 1.98 and 2.00 Å and 2 Li at 2.08 and 2.11 Å", "O2": "2 Ta at 1.92 and 2.05 Å and 1 Li at 2.05 Å", "O3": "2 Ta at 1.94 and 2.06 Å and 2 Li at 2.05 and 2.08 Å"}, "shortest_distances_of_other_pairs_Å": {"Li–Li": 2.83, "Li–Ta": 3.04, "Ta–Ta": 3.08}, "lowest_mixture_of_other_formulas": [{"formula": "LiTa3O8", "space_group": "C2/c", "share_of_atoms": 0.6, "formation_energy_eV_per_atom": -3.04, "structure_is_from": "the Materials Project"}, {"formula": "Li3TaO4", "space_group": "C2/c", "share_of_atoms": 0.4, "formation_energy_eV_per_atom": -2.71, "structure_is_from": "the Materials Project"}], "energy_above_that_mixture_meV_per_atom": 25}, "measured": ["Measured on LiTaO3 (R3c): band gap 4.7 eV.", "Measured on LiTaO3 (R3c): band gap 4.8 eV.", "Measured on LiTaO3 (3m, R3c): density 7.45 g/cm³ (single crystal).", "Measured on LiTaO3 (trigonal, R3c): density 7.45 g/cm³ (single crystal, 298 K).", "Measured on LiTaO3 (rhombohedral, R3c): formation enthalpy -1416 kJ/mol (powder, 298 K, oxide melt solution calorimetry with thermochemical cycle).", "Measured on LiTaO3 (hexagonal, R3c): formation enthalpy -1419.2 kJ/mol (298 K).", "Measured on LiTaO3 (near-stoichiometric ferroelectric LiTaO3, R3c): optical gap 4.7 eV (UV-visible-NIR absorption).", "Measured on LiTaO3 (R3c): smallest direct gap 4.9 eV (298 K).", "Measured on LiTaO3 (R3c): volume 10.57 Å³/atom (293 K, diffraction).", "Measured on LiTaO3 (R3c): volume 10.56 Å³/atom (diffraction)."], "structure": {"cell": {"a": 5.082, "b": 5.159, "c": 5.316, "alpha": 77.25, "beta": 64.97, "gamma": 79.41}, "sites": [["Li", "2i", 0.2043, 0.4563, 0.1637], ["Ta", "2i", 0.3287, 0.0209, 0.8138], ["O", "2i", 0.0268, 0.7714, 0.9433], ["O", "2i", 0.3308, 0.1974, 0.4553], ["O", "2i", 0.4552, 0.7588, 0.1064]], "relaxed_in": "r²SCAN", "before_relaxation": {"source": "a calculated one from the Alexandria database", "space_group": "P-1", "cell": {"a": 5.141, "b": 5.253, "c": 5.365, "alpha": 76.7, "beta": 65.05, "gamma": 80}, "sites": [["Li", "2i", 0.2062, 0.4534, 0.1619], ["Ta", "2i", 0.3292, 0.0211, 0.8137], ["O", "2i", 0.0238, 0.7722, 0.9498], ["O", "2i", 0.3354, 0.1952, 0.452], ["O", "2i", 0.4539, 0.7598, 0.1086]]}}, "notes_on_the_results": {"notes": ["Through its 5 O, Li shares edges with 2 Li and 3 Ta, and corners with 4 Ta. Through its 6 O, Ta shares edges with 3 Li and 3 Ta, and corners with 4 Li.", "The crystal lies 63 meV per atom above another structure of this formula, a measured one (COD 2101846) in space group R3c. That structure has a formation energy of −2.946 eV per atom and 10.5 Å³ per atom, and is listed with 10 atoms in its primitive cell. On its own mesh of k-points, that structure's gap is 4.4 eV in r²SCAN.", "No moments survive from a start with parallel spins.", "The band gap is indirect, from a point near k = (0.23, 0.05, 0.33) to a point near k = (−0.18, 0.1, 0.35). The least direct gap lies at a point near k = (0.25, 0, −0.25). Here k is in the reciprocal axes of the conventional cell."]}, "run_times": {"relaxation_and_ground_state": ["The learned potential PET-MAD, first guess at the structure, which DFT may not use (10 atoms): 15 s on 4 vCPUs (AMD EPYC).", "r²SCAN single point, 2 runs (10 atoms): 9 s (48 k-points) and 15 s (80 k-points, spin-polarised) on 4 vCPUs (AMD EPYC).", "r²SCAN single point (10 atoms, 336 k-points): 7 s on 16 vCPUs (AMD EPYC).", "r²SCAN relaxation (10 atoms, 80 k-points, 7 steps): 7 s on 16 vCPUs (AMD EPYC).", "r²SCAN single point with band energies (10 atoms, 80 k-points, bands at 260 k-points): 10 s on 16 vCPUs (AMD EPYC).", "r²SCAN single point with band energies, 2 runs (10 atoms, 80 k-points): 12 s (bands at 30 k-points) and 13 s (bands at 83 k-points) on 4 vCPUs (AMD EPYC).", "r²SCAN+SOC single point with band energies (10 atoms, 48 k-points, bands at 15 k-points): 8 s on 16 vCPUs (AMD EPYC).", "Together these used 13 vCPU-minutes."]}}